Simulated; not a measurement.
{"formula": "C10H20Cl2CuN4O10", "space_group": "P-1", "property": "Bader charges", "method": {"name": "r²SCAN+rVV10, with Bader's analysis of the density", "program": "our DFT code", "known_error": "In our tests on over 100 crystals, our DFT code's and VASP's mean charges of an element differed by 0.01 e in the median, and by about 0.3 e at most, in perchlorates, where our DFT code's match a calculation with all the electrons."}, "notes": ["Sites are numbered by element in the order of the structure's list, and are given only where an element's atoms differ by 0.05 e or more.", "A Bader charge is not an oxidation state: in a salt it's usually smaller, and in an alloy it also counts how the atoms share the space.", "Our own script averages the atoms' charges, and gives any maximum of the density on a bond between two like atoms of a non-metal or metalloid to those atoms.", "The remaining notes are on the crystal's structure and ground state.", "r²SCAN binds monovalent Cu in oxides too weakly against divalent Cu and the metal, by about 0.1 eV for each Cu atom in our test against measurement. So it makes Cu₂O unstable against CuO and Cu, though the real one is stable.", "Without a U, the gap in r²SCAN+rVV10 of a compound with moments on an open d shell can be several times too narrow.", "r²SCAN+rVV10 can choose the wrong magnetic order, or give one to a crystal that really has none."], "caution": "The crystal's structure or ground state is in some doubt; see the notes after the results.", "values": {"mean_charges_e": {"N": -1.3, "H": 0.42, "Cu": 1.2, "C": 0.85, "O": -1.25, "Cl": -0.19}, "charges_of_unlike_sites_e": {"H1": 0.62, "H2": 0.65, "H3": 0.62, "H4": 0.09, "H5": 0.66, "H6": 0.08, "H7": 0.64, "H8": 0.14, "H9": 0.08, "H10": 0.62, "C1": 1.35, "C2": 1.94, "C3": 0.62, "C4": 0.06, "C5": 0.3}, "mean_basin_volumes_Å3": {"N": 11.1, "H": 3.3, "Cu": 11.2, "C": 7.2, "O": 17.6, "Cl": 28.6}}, "structure": {"cell": {"a": 6.734, "b": 8.092, "c": 8.85, "alpha": 102.72, "beta": 110.32, "gamma": 97.95}, "sites": [["N", "2i", 0.0452, 0.2134, 0.934], ["N", "2i", 0.0984, 0.6702, 0.2915], ["H", "2i", 0.1125, 0.294, 0.4356], ["H", "2i", 0.1721, 0.8027, 0.8453], ["H", "2i", 0.1966, 0.1244, 0.4126], ["H", "2i", 0.228, 0.5878, 0.5026], ["H", "2i", 0.2776, 1.0011, 0.8632], ["H", "2i", 0.2653, 0.8175, 0.5426], ["H", "2i", 0.3053, 0.1678, 0.686], ["H", "2i", 0.3546, 0.6115, 1.0135], ["H", "2i", 0.4258, 0.7086, 0.4508], ["H", "2i", 0.5074, 0.0932, 0.7585], ["Cu", "1a", 0, 0, 0], ["C", "2i", 0.0633, 0.4837, 0.7875], ["C", "2i", 0.108, 0.804, 0.2198], ["C", "2i", 0.206, 0.3578, 0.0101], ["C", "2i", 0.2239, 0.4955, 0.9468], ["C", "2i", 0.2664, 0.6977, 0.4581], ["O", "2i", 0.0604, 0.6023, 0.7176], ["O", "2i", 0.1748, 0.214, 0.4949], ["O", "2i", 0.218, 0.9244, 0.9194], ["O", "2i", 0.2561, 0.9397, 0.2945], ["O", "2i", 0.3887, 0.1323, 0.7836], ["Cl", "2i", 0.3956, 0.3607, 0.2013]], "relaxed_in": "r²SCAN+rVV10", "starting_structure": "a measured one from the Crystallography Open Database"}, "ground_state": {"method": "r²SCAN+rVV10", "program": "our DFT code", "energy_above_hull_meV_per_atom": 168, "magnetic_order": "ferromagnetic", "kind_of_order_is_decided_in_this_method": false}, "notes_on_the_results": {"notes": ["The remaining notes are on the crystal's structure and ground state.", "Its volume ends 8% smaller than in the measured structure from which it began. The calculation leaves out thermal and zero-point expansion.", "The magnetic order is undecided, since the lowest states are too close to rank with confidence.", "The gap depends on the order: in r²SCAN+rVV10 and on the same k-points, another state, with opposed spins and no net moment, has a gap that is 0.08 eV wider."]}, "run_times": {"this_property": ["Our DFT code, r²SCAN+rVV10 single point with Bader charges (47 atoms, 96 k-points, spin-polarised): 68 s on 16 vCPUs (AMD EPYC)."]}}